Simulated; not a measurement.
{"formula": "Ga2AsP", "space_group": "P-4m2", "property": "point defect", "of": {"defect": "As on P's site"}, "method": {"name": "HSE06 supercell at one k-point, with the atoms held where r²SCAN left them after a search in PBEsol, and corrected for its size", "program": "VASP 6.6.1, with our DFT code for the band gap and the permittivities, and pydefect 0.10.1 for the correction", "known_error": "This sort of defect wasn't checked systematically, but donors' levels deeper than 0.1 eV were 0.3 eV from measured ones on average, and anion vacancies' 0.5 eV."}, "notes": ["VASP then ran HSE06 on one of the defect's structures and on the perfect cell, with the atoms held. Those are the states that were stable in r²SCAN or might become so, and the hybrid hasn't tested any other charge. The valence-band top is the perfect cell's highest level, moved by r²SCAN's step from its k-point to the true top, and the gap of 1.9 eV is HSE06's by our DFT code.", "An electron that might trap itself beside it wasn't sought. Only the nearest neighbours are listed, so longer bonds may be left out.", "The remaining notes are on the crystal's structure and ground state.", "The gap in r²SCAN is typically 20 to 30% too narrow, by our tests."], "caution": "Some of these results are doubtful; see the notes after them.", "structure": {"cell": {"a": 3.929, "c": 5.559}, "sites": [["Ga", "2g", 0, 0.5, 0.2585], ["As", "1a", 0, 0, 0], ["P", "1c", 0.5, 0.5, 0.5]], "relaxed_in": "r²SCAN", "starting_structure": "an ordered model of a disordered alloy, made by putting other elements into a structure from the Materials Project or the Crystallography Open Database and relaxing it with the learned potential PET-OMat"}, "values": {"host_band_gap_eV": 1.89, "stable_charges": [0], "transition_levels": []}, "ground_state": {"method": "r²SCAN", "program": "our DFT code", "energy_above_hull_meV_per_atom": 8, "magnetic_order": "none"}, "notes_on_the_results": {"notes": ["Charges from +2 to −2 were calculated, in a supercell of 48 atoms whose images lie 10.4 Å apart. There, at one mean-value k-point, away from Γ, VASP relaxed 13 defect structures with PBEsol, and then, with r²SCAN, the best at each charge that the defect held. A relaxation stops, often at its first step in the second functional, once it is predicted to gain under 4 meV more in the first or 8 meV in the second, and that gain is counted. One that runs out of steps may have up to 50 meV left. The size correction (after Kumagai and Oba) uses a static permittivity of 12.3.", "The defect is neutral at every Fermi level, with no level found in the gap. No positive state was found to be stable in the gap. No negative state was found to be stable in the gap.", "Counting from the valence-band top, the study from r²SCAN's energies, in the same gap, has no level in the gap.", "At a charge of 0, it has 4 Ga at 2.44 Å, where P had 4 Ga at 2.38 Å.", "Another form of this crystal is 4 meV per atom lower, so this one may be unstable to a distortion that this supercell can't hold."]}, "run_times": {"this_property": ["Our DFT code, r²SCAN single point (4 atoms, 96 k-points): 5 s on 4 vCPUs (AMD EPYC).", "Our DFT code, HSE06 single point with band energies (4 atoms, 108 k-points, bands at 1 k-point): 13 s on 16 vCPUs (AMD EPYC).", "Our DFT code, r²SCAN single point with band energies (4 atoms, 216 k-points, bands at 4 k-points): 7 s on 4 vCPUs (AMD EPYC).", "Our DFT code, r²SCAN DFPT Γ-point phonons, permittivity and Born charges with their ground state (4 atoms, 245 k-points, 1,183-point k-mesh for the density and further k-points of its own for the field's response): 41 s on 4 vCPUs (AMD EPYC).", "pydefect, finite-size charge corrections, 13 runs: 2 to 3 s each on 4 vCPUs (AMD EPYC), summing to 27 s.", "Its runs, timed or not, include those on the perfect crystal, and the semilocal search for the defect's structures."]}}